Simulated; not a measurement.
{"formula": "Ca2MgMoO6", "space_group": "P2_1/c", "property": "electric field gradients and quadrupole couplings", "method": {"name": "r²SCAN", "program": "dft", "known_error": "In our tests on 74 crystals, 83 quadrupole couplings of various elements lay typically 10% from the measured ones, and within 25% four times in five, though small ones can be far off."}, "notes": ["The gradients are for atoms at rest. Vzz is the tensor's principal value of largest size. A coupling is the size of eQVzz/h, for the isotope's tabulated quadrupole moment Q (Stone, IAEA, INDC(NDS)-0833, 2021). A site's number counts its element's sites in the structure's order.", "The remaining notes are on the crystal's structure and ground state.", "The gap in r²SCAN is typically 20 to 30% too narrow, by our tests."], "values": {"sites": {"Ca": {"Vzz_1e21_V_per_m2": -2.07, "asymmetry": 0.19, "isotope": "43Ca", "quadrupole_coupling_size_MHz": 2.04, "highest_NQR_line_MHz": 0.435}, "Mg": {"Vzz_1e21_V_per_m2": -0.29, "asymmetry": 0.28, "Vzz_axis": "at 15° to its shortest bond (to O)", "isotope": "25Mg", "quadrupole_coupling_size_MHz": 1.37, "highest_NQR_line_MHz": 0.406}, "Mo": {"Vzz_1e21_V_per_m2": -1.48, "asymmetry": 0.36, "isotope": "95Mo", "quadrupole_coupling_size_MHz": 0.786, "highest_NQR_line_MHz": 0.23}, "O1": {"Vzz_1e21_V_per_m2": -1.23, "asymmetry": 0.23, "isotope": "17O", "quadrupole_coupling_size_MHz": 0.764, "highest_NQR_line_MHz": 0.227}, "O2": {"Vzz_1e21_V_per_m2": -1.46, "asymmetry": 0.35, "isotope": "17O", "quadrupole_coupling_size_MHz": 0.904, "highest_NQR_line_MHz": 0.265}, "O3": {"Vzz_1e21_V_per_m2": 0.91, "asymmetry": 0.63, "isotope": "17O", "quadrupole_coupling_size_MHz": 0.562, "highest_NQR_line_MHz": 0.158}}}, "structure": {"cell": {"a": 5.39, "b": 5.551, "c": 9.378, "beta": 124.97}, "sites": [["Ca", "4e", 0.236, 0.0523, 0.7479], ["Mg", "2a", 0, 0, 0], ["Mo", "2d", 0.5, 0, 0.5], ["O", "4e", 0.1698, 0.195, 0.4563], ["O", "4e", 0.2592, 0.716, 0.4511], ["O", "4e", 0.348, 0.0272, 0.2595]], "relaxed_in": "r²SCAN", "starting_structure": "a calculated one from the Alexandria database"}, "ground_state": {"method": "r²SCAN", "program": "dft", "energy_above_hull_meV_per_atom": 0, "magnetic_order": "none"}, "run_times": {"this_property": ["r²SCAN single point with electric field gradients (20 atoms, 180 k-points): 11 s on 16 vCPUs (AMD EPYC)."]}}